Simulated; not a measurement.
{"material": "amorphous Ti₀.₈Mg₀.₂O₁.₈ on GaN", "family": "amorphous insulators on GaN and silicon carbide", "design": {"channel": "GaN", "host": "Ti", "guest": "Mg", "share": 0.2, "nitrogen": 0}, "what": "one periodic stack of amorphous Ti₀.₈Mg₀.₂O₁.₈ and GaN(0001), with two interfaces", "formula": "Ga120Mg8Ti32H18N120O81", "method": "Quenched from the melt with the learned potential PET-MAD, and partly relaxed in r²SCAN with the channel's inner planes held. The barriers use this stack's line-up, HSE06 edges for the channel, and dielectric-dependent PBE0 edges for the vibrating glass. The channel is two mirrored halves, whose backs are capped with hydrogen and face each other across a gap.", "check_against_measurements": {"summary": "Barriers for holes were compared with 18 photoemission values from three groups, mostly of simple oxides on GaN. A change of insulator within one group's values was 0.63 eV off, against 1.03 eV for predicting no change, but among the metal oxides alone it was hardly better than predicting no change. Barriers for electrons failed the same check (1.6 eV off, no better than no change), and oxynitrides, the interface's own dipole and the other properties are unchecked.", "properties": {"barrier for holes": {"bar": "missed, with an error in a change of 0.63 eV, where 0.5 was allowed and predicting no change gives 1.03", "least_change_taken_as_resolved": "0.65 eV"}}, "failed": {"barrier for electrons": "an error in a change of 1.63 eV, against a bar of 0.50 and 1.60 for predicting no change"}}, "known_limit": "Against 12 measured cases on GaN and SiC, ten of this method's conduction edges were within about 0.8 eV, as often high as low. MgO's was about 3 eV too low, and that of an oxide of Al and Ti 1.5 eV too high. So a change in the barrier for electrons between insulators was no better than predicting none.", "caveats": ["By our own rule, a cell is partly crystallised if its cations' strongest Bragg peak is over half a perfect crystal's. Glassy ones have 0.15 to 0.4 of it, and some lie between.", "The hybrid's gaps of these glasses can miss those of real films by about 2 eV either way. Silica's is 9.9 eV against a measured 8.9 (Afanas'ev and Stesmans, 2000), and MgO's barriers on GaN are 2.3 eV for holes and 0.1 for electrons, against a measured 1.2 and 2.8 (Supardan and colleagues, 2019)."], "against_photoemission": "This very pair wasn't compared. In the check's TiO₂ on GaN, the insulator's conduction edge over the channel's valence edge is 0.53 eV above one group's measured value, and the barrier for holes is 0.34 eV above one group's measured value. This design may miss by another amount.", "quench_ps": 13.8, "partly_crystallised": false, "strongest_bragg_peak_of_the_cations": 0.229, "barriers_ev": {"electrons": 0.851, "holes": 0.944}, "r2scan_gap_at_one_k_point_ev": 2.412, "largest_force_left_ev_angstrom": 0.206, "structure_from_learned_potential": {"lattice_angstrom": [[9.567, 5.524, 0.0], [-9.567, 5.524, 0.0], [0.0, 0.0, 45.971]], "sites_fractional": [["Ga", 0.9989, 0.5025, 0.6104], ["Ga", 0.1666, 0.8323, 0.609], ["Ga", 0.9987, 0.9989, 0.6089], ["Ga", 0.165, 0.3326, 0.6126], ["Ga", 0.3293, 0.6642, 0.6094], ["Ga", 0.3339, 0.1675, 0.6108], ["Ga", 0.5033, 0.5004, 0.6113], ["Ga", 0.6699, 0.8337, 0.6092], ["Ga", 0.5011, 0.0007, 0.6102], ["Ga", 0.6686, 0.3298, 0.6114], ["Ga", 0.8332, 0.6666, 0.609], ["Ga", 0.8325, 0.1656, 0.6101], ["N", 0.1651, 0.666, 0.5951], ["N", 0.3341, 0.001, 0.5965], ["N", 0.1673, 0.1682, 0.597], ["N", 0.3338, 0.4973, 0.5976], ["N", 0.4996, 0.8321, 0.5967], ["N", 0.5028, 0.3335, 0.5972], ["N", 0.6653, 0.6651, 0.5957], ["N", 0.8335, 0.0012, 0.5952], ["N", 0.6667, 0.1649, 0.5957], ["N", 0.8311, 0.4981, 0.5962], ["N", 0.0002, 0.8325, 0.5953], ["N", 0.0001, 0.3345, 0.5975], ["Ga", 0.1662, 0.6665, 0.5534], ["Ga", 0.3337, 0.0004, 0.554], ["Ga", 0.1671, 0.1673, 0.5543], ["Ga", 0.3335, 0.4992, 0.5546], ["Ga", 0.5, 0.8334, 0.5541], ["Ga", 0.5009, 0.3336, 0.5545], ["Ga", 0.6662, 0.6661, 0.5536], ["Ga", 0.8332, 0.0003, 0.5534], ["Ga", 0.6667, 0.1666, 0.5538], ["Ga", 0.8329, 0.4993, 0.554], ["Ga", 0.0, 0.8331, 0.5534], ["Ga", 0.0003, 0.3335, 0.5545], ["N", 0.0, 0.5, 0.5399], ["N", 0.1667, 0.8333, 0.5399], ["N", 0.0, 0.0, 0.5399], ["N", 0.1667, 0.3333, 0.5399], ["N", 0.3333, 0.6667, 0.5399], ["N", 0.3333, 0.1667, 0.5399], ["N", 0.5, 0.5, 0.5399], ["N", 0.6667, 0.8333, 0.5399], ["N", 0.5, 0.0, 0.5399], ["N", 0.6667, 0.3333, 0.5399], ["N", 0.8333, 0.6667, 0.5399], ["N", 0.8333, 0.1667, 0.5399], ["Ga", 0.0, 0.5, 0.4973], ["Ga", 0.1667, 0.8333, 0.4973], ["Ga", 0.0, 0.0, 0.4973], ["Ga", 0.1667, 0.3333, 0.4973], ["Ga", 0.3333, 0.6667, 0.4973], ["Ga", 0.3333, 0.1667, 0.4973], ["Ga", 0.5, 0.5, 0.4973], ["Ga", 0.6667, 0.8333, 0.4973], ["Ga", 0.5, 0.0, 0.4973], ["Ga", 0.6667, 0.3333, 0.4973], ["Ga", 0.8333, 0.6667, 0.4973], ["Ga", 0.8333, 0.1667, 0.4973], ["N", 0.1667, 0.6667, 0.4834], ["N", 0.3333, 1.0, 0.4834], ["N", 0.1667, 0.1667, 0.4834], ["N", 0.3333, 0.5, 0.4834], ["N", 0.5, 0.8333, 0.4834], ["N", 0.5, 0.3333, 0.4834], ["N", 0.6667, 0.6667, 0.4834], ["N", 0.8333, 1.0, 0.4834], ["N", 0.6667, 0.1667, 0.4834], ["N", 0.8333, 0.5, 0.4834], ["N", 0.0, 0.8333, 0.4834], ["N", 1.0, 0.3333, 0.4834], ["Ga", 0.1667, 0.6667, 0.4408], ["Ga", 0.3333, 1.0, 0.4408], ["Ga", 0.1667, 0.1667, 0.4408], ["Ga", 0.3333, 0.5, 0.4408], ["Ga", 0.5, 0.8333, 0.4408], ["Ga", 0.5, 0.3333, 0.4408], ["Ga", 0.6667, 0.6667, 0.4408], ["Ga", 0.8333, 1.0, 0.4408], ["Ga", 0.6667, 0.1667, 0.4408], ["Ga", 0.8333, 0.5, 0.4408], ["Ga", 0.0, 0.8333, 0.4408], ["Ga", 1.0, 0.3333, 0.4408], ["N", 0.0, 0.5, 0.4269], ["N", 0.1667, 0.8333, 0.4269], ["N", 0.0, 0.0, 0.4269], ["N", 0.1667, 0.3333, 0.4269], ["N", 0.3333, 0.6667, 0.4269], ["N", 0.3333, 0.1667, 0.4269], ["N", 0.5, 0.5, 0.4269], ["N", 0.6667, 0.8333, 0.4269], ["N", 0.5, 0.0, 0.4269], ["N", 0.6667, 0.3333, 0.4269], ["N", 0.8333, 0.6667, 0.4269], ["N", 0.8333, 0.1667, 0.4269], ["Ga", 0.0, 0.5, 0.3843], ["Ga", 0.1667, 0.8333, 0.3843], ["Ga", 0.0, 0.0, 0.3843], ["Ga", 0.1667, 0.3333, 0.3843], ["Ga", 0.3333, 0.6667, 0.3843], ["Ga", 0.3333, 0.1667, 0.3843], ["Ga", 0.5, 0.5, 0.3843], ["Ga", 0.6667, 0.8333, 0.3843], ["Ga", 0.5, 0.0, 0.3843], ["Ga", 0.6667, 0.3333, 0.3843], ["Ga", 0.8333, 0.6667, 0.3843], ["Ga", 0.8333, 0.1667, 0.3843], ["N", 0.1667, 0.6667, 0.3704], ["N", 0.3333, 1.0, 0.3704], ["N", 0.1667, 0.1667, 0.3704], ["N", 0.3333, 0.5, 0.3704], ["N", 0.5, 0.8333, 0.3704], ["N", 0.5, 0.3333, 0.3704], ["N", 0.6667, 0.6667, 0.3704], ["N", 0.8333, 1.0, 0.3704], ["N", 0.6667, 0.1667, 0.3704], ["N", 0.8333, 0.5, 0.3704], ["N", 0.0, 0.8333, 0.3704], ["N", 1.0, 0.3333, 0.3704], ["H", 0.3333, 1.0, 0.3482], ["H", 0.1667, 0.1667, 0.3482], ["H", 0.3333, 0.5, 0.3482], ["H", 0.5, 0.8333, 0.3482], ["H", 0.6667, 0.6667, 0.3482], ["H", 0.6667, 0.1667, 0.3482], ["H", 0.8333, 0.5, 0.3482], ["H", 0.0, 0.8333, 0.3482], ["H", 1.0, 0.3333, 0.3482], ["Ga", 0.0022, 0.5081, 0.001], ["Ga", 0.1637, 0.8358, 0.0026], ["Ga", 0.9999, 0.0024, 0.0004], ["Ga", 0.169, 0.3348, 0.0024], ["Ga", 0.3378, 0.6676, 0.9996], ["Ga", 0.333, 0.1652, 0.9997], ["Ga", 0.4998, 0.4992, 0.9989], ["Ga", 0.6661, 0.8327, 0.0015], ["Ga", 0.4936, 0.9937, 0.001], ["Ga", 0.6681, 0.3334, 0.9986], ["Ga", 0.8334, 0.6715, 0.9991], ["Ga", 0.8375, 0.1732, 0.0002], ["N", 0.1718, 0.6706, 0.0137], ["N", 0.3323, 0.0015, 0.0153], ["N", 0.1679, 0.1648, 0.0144], ["N", 0.3358, 0.5006, 0.0145], ["N", 0.5013, 0.833, 0.0148], ["N", 0.5011, 0.3327, 0.0125], ["N", 0.6656, 0.6647, 0.014], ["N", 0.8327, 0.0042, 0.0139], ["N", 0.6645, 0.1646, 0.0125], ["N", 0.8302, 0.502, 0.0135], ["N", 0.9961, 0.8353, 0.0151], ["N", 0.0026, 0.3404, 0.0146], ["Ga", 0.1679, 0.667, 0.0565], ["Ga", 0.3334, 0.0007, 0.0571], ["Ga", 0.1671, 0.1657, 0.0567], ["Ga", 0.3345, 0.5005, 0.0566], ["Ga", 0.5001, 0.833, 0.0568], ["Ga", 0.5003, 0.3335, 0.0557], ["Ga", 0.6666, 0.6658, 0.0563], ["Ga", 0.8334, 0.0007, 0.0565], ["Ga", 0.6664, 0.1665, 0.0559], ["Ga", 0.8324, 0.5004, 0.0562], ["Ga", 0.9988, 0.8334, 0.057], ["Ga", 0.0004, 0.3344, 0.0569], ["N", 0.0, 0.5, 0.0704], ["N", 0.1667, 0.8333, 0.0704], ["N", 0.0, 0.0, 0.0704], ["N", 0.1667, 0.3333, 0.0704], ["N", 0.3333, 0.6667, 0.0704], ["N", 0.3333, 0.1667, 0.0704], ["N", 0.5, 0.5, 0.0704], ["N", 0.6667, 0.8333, 0.0704], ["N", 0.5, 0.0, 0.0704], ["N", 0.6667, 0.3333, 0.0704], ["N", 0.8333, 0.6667, 0.0704], ["N", 0.8333, 0.1667, 0.0704], ["Ga", 0.0, 0.5, 0.113], ["Ga", 0.1667, 0.8333, 0.113], ["Ga", 0.0, 0.0, 0.113], ["Ga", 0.1667, 0.3333, 0.113], ["Ga", 0.3333, 0.6667, 0.113], ["Ga", 0.3333, 0.1667, 0.113], ["Ga", 0.5, 0.5, 0.113], ["Ga", 0.6667, 0.8333, 0.113], ["Ga", 0.5, 0.0, 0.113], ["Ga", 0.6667, 0.3333, 0.113], ["Ga", 0.8333, 0.6667, 0.113], ["Ga", 0.8333, 0.1667, 0.113], ["N", 0.1667, 0.6667, 0.1269], ["N", 0.3333, 1.0, 0.1269], ["N", 0.1667, 0.1667, 0.1269], ["N", 0.3333, 0.5, 0.1269], ["N", 0.5, 0.8333, 0.1269], ["N", 0.5, 0.3333, 0.1269], ["N", 0.6667, 0.6667, 0.1269], ["N", 0.8333, 1.0, 0.1269], ["N", 0.6667, 0.1667, 0.1269], ["N", 0.8333, 0.5, 0.1269], ["N", 0.0, 0.8333, 0.1269], ["N", 1.0, 0.3333, 0.1269], ["Ga", 0.1667, 0.6667, 0.1695], ["Ga", 0.3333, 1.0, 0.1695], ["Ga", 0.1667, 0.1667, 0.1695], ["Ga", 0.3333, 0.5, 0.1695], ["Ga", 0.5, 0.8333, 0.1695], ["Ga", 0.5, 0.3333, 0.1695], ["Ga", 0.6667, 0.6667, 0.1695], ["Ga", 0.8333, 1.0, 0.1695], ["Ga", 0.6667, 0.1667, 0.1695], ["Ga", 0.8333, 0.5, 0.1695], ["Ga", 0.0, 0.8333, 0.1695], ["Ga", 1.0, 0.3333, 0.1695], ["N", 0.0, 0.5, 0.1834], ["N", 0.1667, 0.8333, 0.1834], ["N", 0.0, 0.0, 0.1834], ["N", 0.1667, 0.3333, 0.1834], ["N", 0.3333, 0.6667, 0.1834], ["N", 0.3333, 0.1667, 0.1834], ["N", 0.5, 0.5, 0.1834], ["N", 0.6667, 0.8333, 0.1834], ["N", 0.5, 0.0, 0.1834], ["N", 0.6667, 0.3333, 0.1834], ["N", 0.8333, 0.6667, 0.1834], ["N", 0.8333, 0.1667, 0.1834], ["Ga", 0.0, 0.5, 0.226], ["Ga", 0.1667, 0.8333, 0.226], ["Ga", 0.0, 0.0, 0.226], ["Ga", 0.1667, 0.3333, 0.226], ["Ga", 0.3333, 0.6667, 0.226], ["Ga", 0.3333, 0.1667, 0.226], ["Ga", 0.5, 0.5, 0.226], ["Ga", 0.6667, 0.8333, 0.226], ["Ga", 0.5, 0.0, 0.226], ["Ga", 0.6667, 0.3333, 0.226], ["Ga", 0.8333, 0.6667, 0.226], ["Ga", 0.8333, 0.1667, 0.226], ["N", 0.1667, 0.6667, 0.2399], ["N", 0.3333, 1.0, 0.2399], ["N", 0.1667, 0.1667, 0.2399], ["N", 0.3333, 0.5, 0.2399], ["N", 0.5, 0.8333, 0.2399], ["N", 0.5, 0.3333, 0.2399], ["N", 0.6667, 0.6667, 0.2399], ["N", 0.8333, 1.0, 0.2399], ["N", 0.6667, 0.1667, 0.2399], ["N", 0.8333, 0.5, 0.2399], ["N", 0.0, 0.8333, 0.2399], ["N", 1.0, 0.3333, 0.2399], ["H", 0.3333, 1.0, 0.2621], ["H", 0.1667, 0.1667, 0.2621], ["H", 0.3333, 0.5, 0.2621], ["H", 0.5, 0.8333, 0.2621], ["H", 0.6667, 0.6667, 0.2621], ["H", 0.6667, 0.1667, 0.2621], ["H", 0.8333, 0.5, 0.2621], ["H", 0.0, 0.8333, 0.2621], ["H", 1.0, 0.3333, 0.2621], ["O", 0.4712, 0.0476, 0.7598], ["Ti", 0.8336, 0.9948, 0.675], ["O", 0.1398, 0.8513, 0.9634], ["O", 0.1359, 0.5043, 0.6958], ["O", 0.9577, 0.2883, 0.8633], ["O", 0.4816, 0.3525, 0.8419], ["O", 0.316, 0.9492, 0.8548], ["O", 0.0007, 0.6929, 0.6951], ["O", 0.1663, 0.8408, 0.6495], ["O", 0.0129, 0.8757, 0.7486], ["O", 0.7242, 0.5712, 0.6997], ["O", 0.2304, 0.3754, 0.8514], ["O", 0.5029, 0.8306, 0.749], ["Ti", 0.4781, 0.6226, 0.9379], ["O", 0.1796, 0.808, 0.9149], ["Ti", 0.4154, 0.4597, 0.825], ["O", 0.9851, 0.2607, 0.8043], ["O", 0.5065, 0.0077, 0.6507], ["Ti", 0.8831, 0.7023, 0.7287], ["O", 0.1588, 0.3295, 0.6527], ["O", 0.506, 0.4972, 0.9582], ["Ti", 0.5145, 0.2562, 0.9338], ["O", 0.6678, 0.8104, 0.9614], ["O", 0.4555, 0.0926, 0.9164], ["Ti", 0.1192, 0.3279, 0.6906], ["Ti", 0.9262, 0.4382, 0.8783], ["Ti", 0.1608, 0.6466, 0.6735], ["O", 0.1529, 0.988, 0.6931], ["O", 0.0054, 0.5338, 0.6499], ["O", 0.4213, 0.809, 0.8746], ["O", 0.5162, 0.9806, 0.8132], ["Ti", 0.6862, 0.741, 0.816], ["Mg", 0.2832, 0.3462, 0.7517], ["O", 0.3341, 0.8063, 0.6926], ["Mg", 0.4999, 0.8168, 0.6691], ["O", 0.3531, 0.1477, 0.959], ["O", 0.3474, 0.1756, 0.651], ["Ti", 0.5959, 0.9755, 0.7794], ["O", 0.6688, 0.9792, 0.8674], ["Ti", 0.4067, 0.3296, 0.6765], ["O", 0.8009, 0.4567, 0.8567], ["Ti", 0.5579, 0.6939, 0.7354], ["O", 0.0856, 0.321, 0.7437], ["Ti", 0.8802, 0.373, 0.9387], ["O", 0.1031, 0.0983, 0.8179], ["O", 0.7566, 0.2824, 0.7041], ["Ti", 0.6229, 0.2152, 0.735], ["Ti", 0.2815, 0.0129, 0.7619], ["O", 0.3698, 0.6554, 0.9608], ["Ti", 0.0236, 0.8551, 0.6718], ["O", 0.0425, 0.3842, 0.9211], ["Ti", 0.1885, 0.4218, 0.8895], ["O", 0.68, 0.9892, 0.6918], ["O", 0.9721, 0.0167, 0.9601], ["Ti", 0.0087, 0.9482, 0.7849], ["O", 0.9816, 0.54, 0.9617], ["O", 0.5246, 0.4995, 0.6526], ["O", 0.3124, 0.3849, 0.7954], ["O", 0.8716, 0.8131, 0.8046], ["Mg", 0.3366, 0.0077, 0.6722], ["O", 0.1697, 0.3059, 0.9635], ["O", 0.4981, 0.6529, 0.8409], ["O", 0.545, 0.6905, 0.6958], ["Ti", 0.6813, 0.6625, 0.6738], ["Ti", 0.0021, 0.71, 0.9345], ["O", 0.6001, 0.5654, 0.8025], ["Mg", 0.8298, 0.4945, 0.6746], ["O", 0.6205, 0.7462, 0.9094], ["O", 0.9253, 0.8218, 0.911], ["O", 0.3103, 0.67, 0.6489], ["O", 0.2395, 0.1418, 0.7505], ["O", 0.8777, 0.2298, 0.9609], ["Ti", 0.3132, 0.9579, 0.941], ["O", 0.354, 0.5377, 0.9053], ["O", 0.4992, 0.0729, 0.705], ["Ti", 0.9413, 0.2152, 0.7659], ["O", 0.7252, 0.7234, 0.7457], ["Ti", 0.6096, 0.3448, 0.8648], ["O", 0.8271, 0.6655, 0.649], ["O", 0.6971, 0.3129, 0.6507], ["O", 0.8161, 0.1406, 0.6504], ["O", 0.9781, 0.1364, 0.6975], ["Ti", 0.064, 0.2233, 0.8349], ["Mg", 0.2198, 0.7643, 0.8759], ["Ti", 0.8268, 0.1205, 0.8837], ["O", 0.5047, 0.3035, 0.6998], ["O", 0.6781, 0.3213, 0.9568], ["O", 0.7939, 0.2703, 0.9026], ["Mg", 0.0656, 0.0516, 0.7241], ["O", 0.1476, 0.2465, 0.9054], ["Mg", 0.1951, 0.9969, 0.8348], ["O", 0.1189, 0.5538, 0.8741], ["Ti", 0.8259, 0.8701, 0.9395], ["O", 0.0417, 0.8511, 0.8573], ["O", 0.5587, 0.3659, 0.902], ["Ti", 0.6739, 0.1537, 0.6737], ["Ti", 0.0408, 0.2137, 0.9375], ["O", 0.9486, 0.0566, 0.7643], ["O", 0.2735, 0.3303, 0.7039], ["O", 0.7375, 0.1461, 0.7611], ["Ti", 0.4925, 0.9888, 0.8521], ["O", 0.9744, 0.9759, 0.6481], ["O", 0.8586, 0.7194, 0.9591], ["Ti", 0.9211, 0.8836, 0.8726], ["O", 0.8537, 0.8449, 0.693], ["O", 0.4259, 0.9328, 0.9635], ["Mg", 0.6439, 0.5172, 0.763], ["O", 0.9175, 0.5441, 0.9117], ["O", 0.5857, 0.1753, 0.8592], ["Ti", 0.4081, 0.9005, 0.7257], ["O", 0.8557, 0.0415, 0.916], ["O", 0.1828, 0.9422, 0.7946], ["O", 0.4635, 0.5208, 0.7472], ["O", 0.673, 0.8255, 0.6493], ["O", 0.7448, 0.7817, 0.8564], ["O", 0.95, 0.0645, 0.8626], ["O", 0.2422, 0.8641, 0.7389], ["Ti", 0.5648, 0.7721, 0.8737], ["O", 0.5995, 0.3267, 0.7559], ["O", 0.85, 0.5764, 0.7529], ["O", 0.6625, 0.8697, 0.7953]]}, "structure_after_r2scan": {"lattice_angstrom": [[9.567, 5.524, 0.0], [-9.567, 5.524, 0.0], [0.0, 0.0, 45.971]], "sites_fractional": [["Ga", 0.9999, 0.5024, 0.6107], ["Ga", 0.1649, 0.8307, 0.6089], ["Ga", 0.9979, 0.9979, 0.6092], ["Ga", 0.1689, 0.3319, 0.6151], ["Ga", 0.3295, 0.6644, 0.6096], ["Ga", 0.3336, 0.1661, 0.6101], ["Ga", 0.5024, 0.5001, 0.6103], ["Ga", 0.6691, 0.8331, 0.6093], ["Ga", 0.5018, 0.9998, 0.6094], ["Ga", 0.6692, 0.3293, 0.6105], ["Ga", 0.8325, 0.666, 0.6089], ["Ga", 0.8331, 0.1651, 0.61], ["N", 0.1654, 0.6656, 0.5952], ["N", 0.3335, 0.9995, 0.5965], ["N", 0.1667, 0.1675, 0.5974], ["N", 0.3327, 0.4969, 0.5978], ["N", 0.4994, 0.831, 0.5965], ["N", 0.5025, 0.3328, 0.597], ["N", 0.6653, 0.6651, 0.5956], ["N", 0.8331, 0.0003, 0.5954], ["N", 0.6679, 0.1644, 0.5953], ["N", 0.8325, 0.4984, 0.5961], ["N", 0.9996, 0.8321, 0.5954], ["N", 0.0036, 0.3342, 0.5987], ["Ga", 0.1663, 0.6665, 0.5534], ["Ga", 0.3335, 0.0002, 0.5539], ["Ga", 0.1667, 0.1676, 0.5546], ["Ga", 0.3327, 0.4988, 0.5547], ["Ga", 0.4999, 0.833, 0.554], ["Ga", 0.5009, 0.3335, 0.5542], ["Ga", 0.6663, 0.6663, 0.5535], ["Ga", 0.8332, 0.0002, 0.5535], ["Ga", 0.6671, 0.1666, 0.5535], ["Ga", 0.8333, 0.4996, 0.5539], ["Ga", 0.9999, 0.8332, 0.5534], ["Ga", 0.0014, 0.3337, 0.5551], ["N", 0.0, 0.5, 0.5399], ["N", 0.1667, 0.8333, 0.5399], ["N", 0.0, 0.0, 0.5399], ["N", 0.1667, 0.3333, 0.5399], ["N", 0.3333, 0.6667, 0.5399], ["N", 0.3333, 0.1667, 0.5399], ["N", 0.5, 0.5, 0.5399], ["N", 0.6667, 0.8333, 0.5399], ["N", 0.5, 0.0, 0.5399], ["N", 0.6667, 0.3333, 0.5399], ["N", 0.8333, 0.6667, 0.5399], ["N", 0.8333, 0.1667, 0.5399], ["Ga", 0.0, 0.5, 0.4973], ["Ga", 0.1667, 0.8333, 0.4973], ["Ga", 0.0, 0.0, 0.4973], ["Ga", 0.1667, 0.3333, 0.4973], ["Ga", 0.3333, 0.6667, 0.4973], ["Ga", 0.3333, 0.1667, 0.4973], ["Ga", 0.5, 0.5, 0.4973], ["Ga", 0.6667, 0.8333, 0.4973], ["Ga", 0.5, 0.0, 0.4973], ["Ga", 0.6667, 0.3333, 0.4973], ["Ga", 0.8333, 0.6667, 0.4973], ["Ga", 0.8333, 0.1667, 0.4973], ["N", 0.1667, 0.6667, 0.4834], ["N", 0.3333, 1.0, 0.4834], ["N", 0.1667, 0.1667, 0.4834], ["N", 0.3333, 0.5, 0.4834], ["N", 0.5, 0.8333, 0.4834], ["N", 0.5, 0.3333, 0.4834], ["N", 0.6667, 0.6667, 0.4834], ["N", 0.8333, 1.0, 0.4834], ["N", 0.6667, 0.1667, 0.4834], ["N", 0.8333, 0.5, 0.4834], ["N", 0.0, 0.8333, 0.4834], ["N", 1.0, 0.3333, 0.4834], ["Ga", 0.1667, 0.6667, 0.4408], ["Ga", 0.3333, 1.0, 0.4408], ["Ga", 0.1667, 0.1667, 0.4408], ["Ga", 0.3333, 0.5, 0.4408], ["Ga", 0.5, 0.8333, 0.4408], ["Ga", 0.5, 0.3333, 0.4408], ["Ga", 0.6667, 0.6667, 0.4408], ["Ga", 0.8333, 1.0, 0.4408], ["Ga", 0.6667, 0.1667, 0.4408], ["Ga", 0.8333, 0.5, 0.4408], ["Ga", 0.0, 0.8333, 0.4408], ["Ga", 1.0, 0.3333, 0.4408], ["N", 0.0, 0.5, 0.4269], ["N", 0.1667, 0.8333, 0.4269], ["N", 0.0, 0.0, 0.4269], ["N", 0.1667, 0.3333, 0.4269], ["N", 0.3333, 0.6667, 0.4269], ["N", 0.3333, 0.1667, 0.4269], ["N", 0.5, 0.5, 0.4269], ["N", 0.6667, 0.8333, 0.4269], ["N", 0.5, 0.0, 0.4269], ["N", 0.6667, 0.3333, 0.4269], ["N", 0.8333, 0.6667, 0.4269], ["N", 0.8333, 0.1667, 0.4269], ["Ga", 0.0, 0.5, 0.3843], ["Ga", 0.1667, 0.8333, 0.3843], ["Ga", 0.0, 0.0, 0.3843], ["Ga", 0.1667, 0.3333, 0.3843], ["Ga", 0.3333, 0.6667, 0.3843], ["Ga", 0.3333, 0.1667, 0.3843], ["Ga", 0.5, 0.5, 0.3843], ["Ga", 0.6667, 0.8333, 0.3843], ["Ga", 0.5, 0.0, 0.3843], ["Ga", 0.6667, 0.3333, 0.3843], ["Ga", 0.8333, 0.6667, 0.3843], ["Ga", 0.8333, 0.1667, 0.3843], ["N", 0.1667, 0.6667, 0.3704], ["N", 0.3333, 1.0, 0.3704], ["N", 0.1667, 0.1667, 0.3704], ["N", 0.3333, 0.5, 0.3704], ["N", 0.5, 0.8333, 0.3704], ["N", 0.5, 0.3333, 0.3704], ["N", 0.6667, 0.6667, 0.3704], ["N", 0.8333, 1.0, 0.3704], ["N", 0.6667, 0.1667, 0.3704], ["N", 0.8333, 0.5, 0.3704], ["N", 0.0, 0.8333, 0.3704], ["N", 1.0, 0.3333, 0.3704], ["H", 0.3333, 1.0, 0.3482], ["H", 0.1667, 0.1667, 0.3482], ["H", 0.3333, 0.5, 0.3482], ["H", 0.5, 0.8333, 0.3482], ["H", 0.6667, 0.6667, 0.3482], ["H", 0.6667, 0.1667, 0.3482], ["H", 0.8333, 0.5, 0.3482], ["H", 0.0, 0.8333, 0.3482], ["H", 1.0, 0.3333, 0.3482], ["Ga", 0.0024, 0.5084, 0.0007], ["Ga", 0.1645, 0.8369, 0.0021], ["Ga", 0.9998, 0.0025, 0.0], ["Ga", 0.1688, 0.3345, 0.0023], ["Ga", 0.339, 0.6678, 0.9993], ["Ga", 0.3328, 0.1658, 0.9999], ["Ga", 0.5001, 0.4985, 0.9986], ["Ga", 0.6666, 0.8331, 0.0011], ["Ga", 0.4944, 0.9948, 0.0006], ["Ga", 0.6685, 0.3341, 0.9985], ["Ga", 0.8343, 0.6722, 0.9986], ["Ga", 0.8378, 0.1737, 0.9995], ["N", 0.1728, 0.6715, 0.0134], ["N", 0.3329, 0.0017, 0.0152], ["N", 0.1672, 0.1646, 0.0145], ["N", 0.3365, 0.5006, 0.0143], ["N", 0.5018, 0.8339, 0.0146], ["N", 0.5016, 0.3331, 0.0129], ["N", 0.666, 0.6648, 0.0138], ["N", 0.833, 0.0046, 0.0136], ["N", 0.6654, 0.1654, 0.0124], ["N", 0.8311, 0.503, 0.0133], ["N", 0.9967, 0.8358, 0.0149], ["N", 0.0026, 0.3406, 0.0144], ["Ga", 0.1681, 0.6672, 0.0563], ["Ga", 0.3334, 0.0006, 0.0569], ["Ga", 0.1668, 0.1656, 0.0567], ["Ga", 0.3345, 0.5006, 0.0564], ["Ga", 0.5002, 0.8333, 0.0566], ["Ga", 0.5004, 0.3336, 0.0558], ["Ga", 0.6667, 0.6658, 0.0561], ["Ga", 0.8333, 0.0008, 0.0562], ["Ga", 0.6664, 0.1665, 0.0558], ["Ga", 0.8324, 0.5007, 0.056], ["Ga", 0.9988, 0.8335, 0.0568], ["Ga", 0.0003, 0.3344, 0.0567], ["N", 0.0, 0.5, 0.0704], ["N", 0.1667, 0.8333, 0.0704], ["N", 0.0, 0.0, 0.0704], ["N", 0.1667, 0.3333, 0.0704], ["N", 0.3333, 0.6667, 0.0704], ["N", 0.3333, 0.1667, 0.0704], ["N", 0.5, 0.5, 0.0704], ["N", 0.6667, 0.8333, 0.0704], ["N", 0.5, 0.0, 0.0704], ["N", 0.6667, 0.3333, 0.0704], ["N", 0.8333, 0.6667, 0.0704], ["N", 0.8333, 0.1667, 0.0704], ["Ga", 0.0, 0.5, 0.113], ["Ga", 0.1667, 0.8333, 0.113], ["Ga", 0.0, 0.0, 0.113], ["Ga", 0.1667, 0.3333, 0.113], ["Ga", 0.3333, 0.6667, 0.113], ["Ga", 0.3333, 0.1667, 0.113], ["Ga", 0.5, 0.5, 0.113], ["Ga", 0.6667, 0.8333, 0.113], ["Ga", 0.5, 0.0, 0.113], ["Ga", 0.6667, 0.3333, 0.113], ["Ga", 0.8333, 0.6667, 0.113], ["Ga", 0.8333, 0.1667, 0.113], ["N", 0.1667, 0.6667, 0.1269], ["N", 0.3333, 1.0, 0.1269], ["N", 0.1667, 0.1667, 0.1269], ["N", 0.3333, 0.5, 0.1269], ["N", 0.5, 0.8333, 0.1269], ["N", 0.5, 0.3333, 0.1269], ["N", 0.6667, 0.6667, 0.1269], ["N", 0.8333, 1.0, 0.1269], ["N", 0.6667, 0.1667, 0.1269], ["N", 0.8333, 0.5, 0.1269], ["N", 0.0, 0.8333, 0.1269], ["N", 1.0, 0.3333, 0.1269], ["Ga", 0.1667, 0.6667, 0.1695], ["Ga", 0.3333, 1.0, 0.1695], ["Ga", 0.1667, 0.1667, 0.1695], ["Ga", 0.3333, 0.5, 0.1695], ["Ga", 0.5, 0.8333, 0.1695], ["Ga", 0.5, 0.3333, 0.1695], ["Ga", 0.6667, 0.6667, 0.1695], ["Ga", 0.8333, 1.0, 0.1695], ["Ga", 0.6667, 0.1667, 0.1695], ["Ga", 0.8333, 0.5, 0.1695], ["Ga", 0.0, 0.8333, 0.1695], ["Ga", 1.0, 0.3333, 0.1695], ["N", 0.0, 0.5, 0.1834], ["N", 0.1667, 0.8333, 0.1834], ["N", 0.0, 0.0, 0.1834], ["N", 0.1667, 0.3333, 0.1834], ["N", 0.3333, 0.6667, 0.1834], ["N", 0.3333, 0.1667, 0.1834], ["N", 0.5, 0.5, 0.1834], ["N", 0.6667, 0.8333, 0.1834], ["N", 0.5, 0.0, 0.1834], ["N", 0.6667, 0.3333, 0.1834], ["N", 0.8333, 0.6667, 0.1834], ["N", 0.8333, 0.1667, 0.1834], ["Ga", 0.0, 0.5, 0.226], ["Ga", 0.1667, 0.8333, 0.226], ["Ga", 0.0, 0.0, 0.226], ["Ga", 0.1667, 0.3333, 0.226], ["Ga", 0.3333, 0.6667, 0.226], ["Ga", 0.3333, 0.1667, 0.226], ["Ga", 0.5, 0.5, 0.226], ["Ga", 0.6667, 0.8333, 0.226], ["Ga", 0.5, 0.0, 0.226], ["Ga", 0.6667, 0.3333, 0.226], ["Ga", 0.8333, 0.6667, 0.226], ["Ga", 0.8333, 0.1667, 0.226], ["N", 0.1667, 0.6667, 0.2399], ["N", 0.3333, 1.0, 0.2399], ["N", 0.1667, 0.1667, 0.2399], ["N", 0.3333, 0.5, 0.2399], ["N", 0.5, 0.8333, 0.2399], ["N", 0.5, 0.3333, 0.2399], ["N", 0.6667, 0.6667, 0.2399], ["N", 0.8333, 1.0, 0.2399], ["N", 0.6667, 0.1667, 0.2399], ["N", 0.8333, 0.5, 0.2399], ["N", 0.0, 0.8333, 0.2399], ["N", 1.0, 0.3333, 0.2399], ["H", 0.3333, 1.0, 0.2621], ["H", 0.1667, 0.1667, 0.2621], ["H", 0.3333, 0.5, 0.2621], ["H", 0.5, 0.8333, 0.2621], ["H", 0.6667, 0.6667, 0.2621], ["H", 0.6667, 0.1667, 0.2621], ["H", 0.8333, 0.5, 0.2621], ["H", 0.0, 0.8333, 0.2621], ["H", 1.0, 0.3333, 0.2621], ["O", 0.5245, 0.0831, 0.7528], ["Ti", 0.8331, 0.9959, 0.675], ["O", 0.1442, 0.8558, 0.963], ["O", 0.1391, 0.5024, 0.6953], ["O", 0.9725, 0.2944, 0.8633], ["O", 0.4963, 0.35, 0.8426], ["O", 0.3285, 0.9432, 0.8544], ["O", 0.987, 0.6836, 0.6956], ["O", 0.1584, 0.8336, 0.6492], ["O", 0.0009, 0.8456, 0.7488], ["O", 0.7139, 0.5667, 0.6983], ["O", 0.2484, 0.3793, 0.8528], ["O", 0.508, 0.8412, 0.7481], ["Ti", 0.4883, 0.6248, 0.9381], ["O", 0.1895, 0.8151, 0.9146], ["Ti", 0.4319, 0.4597, 0.8262], ["O", 0.0207, 0.2753, 0.804], ["O", 0.5067, 0.0058, 0.6496], ["Ti", 0.8604, 0.6785, 0.7296], ["O", 0.1952, 0.3302, 0.6555], ["O", 0.5092, 0.4915, 0.9578], ["Ti", 0.5163, 0.2729, 0.9348], ["O", 0.6694, 0.8088, 0.9612], ["O", 0.4544, 0.1089, 0.9167], ["Ti", 0.1232, 0.3262, 0.6961], ["Ti", 0.9396, 0.4416, 0.8782], ["Ti", 0.1641, 0.6479, 0.6737], ["O", 0.1452, 0.979, 0.6925], ["O", 0.0073, 0.5349, 0.6501], ["O", 0.441, 0.8145, 0.8749], ["O", 0.528, 0.9987, 0.811], ["Ti", 0.7093, 0.7482, 0.8149], ["Mg", 0.2957, 0.3389, 0.7524], ["O", 0.3295, 0.8144, 0.6935], ["Mg", 0.4973, 0.8199, 0.6699], ["O", 0.3518, 0.1522, 0.9598], ["O", 0.3436, 0.1734, 0.6506], ["Ti", 0.6147, 0.9851, 0.7788], ["O", 0.6837, 0.9828, 0.8652], ["Ti", 0.3832, 0.3302, 0.6725], ["O", 0.8122, 0.4568, 0.8565], ["Ti", 0.555, 0.7002, 0.7359], ["O", 0.0938, 0.317, 0.7402], ["Ti", 0.8874, 0.3757, 0.9381], ["O", 0.1225, 0.1032, 0.8192], ["O", 0.7406, 0.2916, 0.7029], ["Ti", 0.5787, 0.249, 0.7237], ["Ti", 0.3414, 0.078, 0.7647], ["O", 0.3788, 0.6568, 0.9608], ["Ti", 0.0124, 0.8438, 0.6722], ["O", 0.0485, 0.3861, 0.9213], ["Ti", 0.199, 0.4243, 0.89], ["O", 0.6771, 0.9949, 0.6917], ["O", 0.9716, 0.0165, 0.9599], ["Ti", 0.0382, 0.9479, 0.7826], ["O", 0.9849, 0.5401, 0.9615], ["O", 0.5144, 0.4974, 0.6517], ["O", 0.3312, 0.3787, 0.7964], ["O", 0.8942, 0.8222, 0.8039], ["Mg", 0.3243, 0.9969, 0.6711], ["O", 0.1709, 0.3063, 0.9636], ["O", 0.5099, 0.6502, 0.8425], ["O", 0.5421, 0.6921, 0.6959], ["Ti", 0.673, 0.6626, 0.6735], ["Ti", 0.0108, 0.7169, 0.9334], ["O", 0.6133, 0.5672, 0.8036], ["Mg", 0.828, 0.4952, 0.6736], ["O", 0.6361, 0.7456, 0.9096], ["O", 0.9374, 0.826, 0.9111], ["O", 0.3118, 0.6733, 0.6492], ["O", 0.2213, 0.1279, 0.751], ["O", 0.8773, 0.2282, 0.9603], ["Ti", 0.3195, 0.969, 0.9409], ["O", 0.3647, 0.5396, 0.9062], ["O", 0.4887, 0.0858, 0.6997], ["Ti", 0.9634, 0.2114, 0.7676], ["O", 0.7178, 0.7158, 0.7459], ["Ti", 0.6236, 0.3455, 0.8661], ["O", 0.8222, 0.6641, 0.6487], ["O", 0.697, 0.3124, 0.6495], ["O", 0.8172, 0.141, 0.6503], ["O", 0.9803, 0.1315, 0.6972], ["Ti", 0.0856, 0.2272, 0.8355], ["Mg", 0.2416, 0.7652, 0.8773], ["Ti", 0.8376, 0.1242, 0.8826], ["O", 0.4998, 0.3166, 0.6971], ["O", 0.6778, 0.3246, 0.9571], ["O", 0.8036, 0.2771, 0.9018], ["Mg", 0.0535, 0.0271, 0.7241], ["O", 0.1519, 0.2464, 0.906], ["Mg", 0.2146, 0.0031, 0.8354], ["O", 0.135, 0.5567, 0.8751], ["Ti", 0.8275, 0.8663, 0.939], ["O", 0.0553, 0.8621, 0.857], ["O", 0.576, 0.3803, 0.9026], ["Ti", 0.6693, 0.1522, 0.6723], ["Ti", 0.0424, 0.2123, 0.9376], ["O", 0.9657, 0.0503, 0.7641], ["O", 0.2823, 0.331, 0.706], ["O", 0.7735, 0.1397, 0.7683], ["Ti", 0.507, 0.9904, 0.8508], ["O", 0.9673, 0.9709, 0.6482], ["O", 0.8604, 0.7207, 0.9587], ["Ti", 0.9352, 0.8924, 0.8727], ["O", 0.8469, 0.842, 0.6932], ["O", 0.4339, 0.9426, 0.9625], ["Mg", 0.6103, 0.4988, 0.7642], ["O", 0.9302, 0.5513, 0.9112], ["O", 0.594, 0.1727, 0.8612], ["Ti", 0.4206, 0.9236, 0.7259], ["O", 0.8612, 0.0407, 0.9149], ["O", 0.2255, 0.9732, 0.7941], ["O", 0.4514, 0.531, 0.7485], ["O", 0.6685, 0.8251, 0.6494], ["O", 0.7615, 0.79, 0.8554], ["O", 0.9622, 0.0706, 0.8624], ["O", 0.2744, 0.9176, 0.7419], ["Ti", 0.5814, 0.7732, 0.8732], ["O", 0.4981, 0.2919, 0.7556], ["O", 0.7982, 0.5289, 0.7498], ["O", 0.6648, 0.8631, 0.7953]]}, "definitions": "The barrier for holes is the channel's valence edge less the insulator's, and that for electrons is the insulator's conduction edge less the channel's. By our own rule, the glass's valence edge passes over one filled level for every 20 anions, which in oxides usually puts it 0.2 to 0.7 eV under the highest, and with nitrogen can put it further. Its conduction edge passes over up to as many empty levels that are spread over fewer than ten atoms.", "run_times": ["r²SCAN and HSE06 on the channel's crystal (4 atoms): 11 s on 16 vCPUs (Intel Xeon).", "melt, quench and vibrations of the glass with PET-MAD, 6 runs (112 atoms): 972 to 2,424 s each on 4 vCPUs (AMD EPYC, Intel Xeon).", "r²SCAN relaxation of the glass in the DFT code, 6 runs (112 atoms): 148 to 806 s each on 16 vCPUs (AMD EPYC).", "levels of the glass in the DFT code, once with HSE06 and twice with dielectric-dependent PBE0, 6 runs (112 atoms): 353 to 775 s each on 16 vCPUs (AMD EPYC, Intel Xeon).", "melt and quench of the insulator on the channel with PET-MAD, 10 runs (289 atoms): 907 to 1,509 s each on 16 vCPUs (AMD EPYC, Intel Xeon).", "r²SCAN relaxation of the stack in the DFT code, 10 runs (379 atoms): 307 to 1,224 s each on 16 vCPUs (AMD EPYC, Intel Xeon)."]}